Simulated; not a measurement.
{"formula": "Li8CeO6", "space_group": "R-3", "property": "quasiparticle band gap", "method": {"name": "G₀W₀ from r²SCAN with the DFT code's correction for the incomplete basis, without phonons or spin–orbit coupling, but for the values that name the coupling", "program": "The DFT code, with the basis correction from", "known_error": "In our tests on 2 compounds of Ce, G₀W₀ from r²SCAN with the basis correction and the self-energy's diagonal alone was 0.5 eV (382%) wider than the one measured band gap, of 0.13 eV. It lay 0.07 eV below one measured optical gap (2%), which an exciton can lower. Spin–orbit coupling was included in those tests."}, "notes": ["For the gap with spin–orbit coupling, each band edge is moved as the coupling moves it in r²SCAN.", "Excitons absorb light below this gap: by some tens of meV in a covalent semiconductor, by up to several tenths of an eV in an oxide, and by 1 to 4 eV where molecular ions or separate groups, such as NO₂⁻ or VO₄³⁻, hold them.", "Coordinates of k are in the reciprocal axes of the conventional cell."], "values": {"band_gap_eV": 5.34, "gap_type": "direct, or nearly so", "valence_top_at": "zone-boundary point k = (0.5, 0, 0.5)", "conduction_bottom_at": "zone-boundary point k = (0.5, 0, 0.5)", "least_direct_gap_eV": 5.34, "numerical_error_eV": 0.25, "quasiparticle_weight_at_valence_top": 0.75, "quasiparticle_weight_at_conduction_bottom": 0.62, "gap_between_the_same_states_in_r²SCAN_eV": 2.84, "gap_between_the_same_states_with_bare_exchange_eV": 21.5, "band_gap_with_spin_orbit_eV": 5.27, "least_direct_gap_with_spin_orbit_eV": 5.27}, "structure": {"cell": {"a": 5.584, "c": 16.079}, "sites": [["Li", "6c", 0, 0, 0.3573], ["Li", "18f", 0.0195, 0.3109, 0.2093], ["Ce", "3a", 0, 0, 0], ["O", "18f", 0.0059, 0.3562, 0.7526]], "relaxed_in": "r²SCAN", "starting_structure": "a calculated one from the Materials Project"}, "ground_state": {"method": "r²SCAN", "program": "dft", "energy_above_hull_meV_per_atom": 16, "band_gap_eV": 2.84, "magnetic_order": "none"}, "notes_on_the_results": {"notes": ["Other k-points, in another valley or along a flat band, lie so near an edge in energy that whether the gap is direct is too close to tell. Taken at face value, the valence band is 0.02 eV lower at a point near k = (0.37, 0.12, 1) than at the zone-boundary point k = (0.5, 0, 0.5), and the conduction band is about as high at the zone-boundary point k = (0, 0.5, 1) as at the zone-boundary point k = (0.5, 0, 0.5).", "On 50 k-points, with the screening and the empty bands cut off at 100 eV, G₀W₀'s gap is an unconverged 5.97 eV between the final edge states. Extrapolating the mesh, from 16 and 50 points, changes that by −0.01 eV. The DFT code's own correction for the incomplete basis, taken from two further runs on that finer mesh, one without it and one with it and with the program's own choice of bands and screening cutoff, changes it by −0.63 eV. An edge lies between the mesh's points, where the correction is interpolated. The numerical error is about ±0.25 eV, mostly from the basis. The basis's share of that error isn't measured for this crystal, but is taken as 40% of the correction, and at least 0.25 eV.", "The compact f levels of Ce converge very slowly with the basis in GW, so where they form a band edge, the gap rests on the DFT code's correction for that basis, and may be off by a few tenths of an eV.", "An empty f level of Ce may form the conduction bottom.", "A quasiparticle's weight is near the value under which the one-step correction is unreliable.", "As is usual, this G₀W₀ takes only the self-energy's diagonal, and linearises the quasiparticle equation. The weights Z are from the runs without the basis correction.", "The DFT code gives the quasiparticle levels and their correction for the basis, and our own scripts extrapolate them in k-points and interpolate them onto a denser mesh of k-points."]}, "run_times": {"this_property": ["G₀W₀@r²SCAN quasiparticle energies with their ground state, 2 runs (15 atoms, 365 bands, 100 eV screening cutoff): 8 s (16 k-points) and 67 s (50 k-points) on 4 vCPUs (Intel Xeon).", "r²SCAN single point with band energies, 2 runs (15 atoms, 4×4×4 k-mesh): 6 s (bands at 8 k-points) and 6 s (bands at 2 k-points) on 4 vCPUs (Intel Xeon).", "G₀W₀@r²SCAN quasiparticle energies without the basis correction, with their ground state (15 atoms, 50 k-points, 365 bands, 100 eV screening cutoff): 84 s on 4 vCPUs (Intel Xeon).", "G₀W₀@r²SCAN quasiparticle energies with the basis correction, with their ground state (15 atoms, 50 k-points, 255 bands, 100 eV screening cutoff): 81 s on 4 vCPUs (Intel Xeon).", "r²SCAN+SOC single point with band energies (15 atoms, 4×4×4 k-mesh, with a search for the band edges over many further k-points): 7 s on 16 vCPUs (Intel Xeon).", "Together these used 19 vCPU-minutes."]}}